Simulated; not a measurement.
{"material": "amorphous Ga₁₉Te₅₄Se₂₇", "family": "selector and phase-change alloys", "design": {"base": "Te", "second": "Se", "second_percent": 27, "third": "Ga", "third_percent": 19, "fourth": null, "fourth_percent": 0}, "nominal_atomic_percent": {"Ga": 19.0, "Se": 27.0, "Te": 54.0}, "method": "One cell of this glass, which learned potentials quenched from the melt and DFT then relaxed. One cell's values scatter about the glass's. The melts were cooled under a load, which was chosen to bring six trial glasses near their measured densities. So fast a quench leaves more disorder than a real glass has, and the composition may really crystallise or unmix. VASP then calculated the cells in r²SCAN+rVV10 at one k-point, without spin. A cell counts as relaxed if no force is over 0.15 eV/Å. A learned potential proposes how the ions follow a strain or a field, and directions in which it slides are pinned. That can leave one cell's modulus a fifth too high. The moduli are Voigt's averages, an upper bound. Neighbours are counted within 0.4 Å of the sum of their covalent radii but not across four-membered rings, and their means are over the atoms. The mean bond length averages each kind of bond's median. The formation energy is from the elements' crystals and molecules, whose runs had their own cutoff and k-meshes, with no correction. The electrons' responses are plain r²SCAN's. The spectrum is of independent electrons on a finer mesh, with the empty bands raised by HSE06's shift. Tauc's line is fitted where α is 100,000 to 400,000 per cm. The index is at 1550 nm, from that spectrum alone. The index leaves out the defects' absorption, below the Tauc gap or under 0.25 eV in r²SCAN. A nearly gapless cell's index can be a fifth from the others'.", "check_against_measurements": {"summary": "Against measurements on chalcogenide films and glasses, this method's mean error, and its root-mean-square error in a change, were: density 3% low and 4% (32 cases, and 1 with no value); Young's modulus 14% low and 20% (32 cases); index 7% high and 11% (18 cases); dielectric constant κ 4% high and 24% (8 cases, and 2 with no value); Tauc gap 22% low and 29% (27 cases). Over amorphous materials of all sorts, they were 1% high and 2% for 50 bond lengths, and 1% high and 13% for 53 coordination numbers. Between like materials the Tauc gap did no better than predicting no change. There were too few cases to judge dielectric constant κ. No formation energy or thermal conductivity was compared.", "properties": {"density": {"bar": "met", "least_change_taken_as_resolved": "10%"}, "Young's modulus": {"bar": "missed, with an error in a change of 20%, against a bar of 13% and 44% for predicting no change", "least_change_taken_as_resolved": "22%"}, "refractive index": {"bar": "missed, with an error in a change of 11%, against a bar of 3.5% and 22% for predicting no change", "least_change_taken_as_resolved": "13%"}, "mean bond length": {"bar": "missed, with an error in a change of 2.7% among films, against a bar of 2% and 22% for predicting no change", "least_change_taken_as_resolved": "4%"}, "mean coordination number": {"bar": "missed, with an error in a change of 13% (15% among films), against a bar of 10% and 69% for predicting no change", "least_change_taken_as_resolved": "17%"}}, "failed": {"Tauc gap, between like materials": "an error in a change of 29%, against a bar of 9% and 24% for predicting no change"}}, "atoms_in_the_cell": {"Ga": 20, "Se": 28, "Te": 56}, "density_g_per_cm3": 5.216, "youngs_modulus_gpa": 21.557, "mean_coordination": 2.654, "mean_bond_length_angstrom": 2.618, "formation_energy_ev_per_atom": -0.196, "bulk_modulus_gpa": 15.832, "shear_modulus_gpa": 8.466, "failures": [], "structure_from_the_learned_potential": {"cubic_cell_side_angstrom": 14.98, "positions_angstrom": {"Ga": [[3.388, 4.187, 14.533], [7.531, 14.519, 3.64], [6.749, 6.031, 3.216], [12.921, 6.835, 11.236], [11.219, 8.04, 14.401], [13.773, 6.28, 14.756], [7.571, 7.962, 14.403], [4.979, 9.822, 14.061], [3.324, 13.505, 7.763], [0.771, 4.635, 2.124], [5.041, 13.705, 1.215], [7.366, 11.26, 2.191], [0.866, 11.634, 8.183], [6.141, 2.408, 1.608], [4.475, 0.235, 13.701], [9.707, 8.492, 2.335], [0.761, 4.594, 11.552], [6.497, 14.901, 7.126], [4.75, 12.188, 4.944], [2.18, 12.117, 14.308]], "Se": [[4.928, 5.841, 0.54], [0.798, 6.648, 0.866], [5.367, 0.462, 2.863], [8.631, 13.281, 1.938], [8.319, 6.682, 1.341], [5.353, 7.404, 13.566], [10.71, 9.966, 0.727], [13.577, 3.831, 2.736], [6.24, 13.705, 14.145], [6.994, 13.073, 5.536], [11.687, 6.114, 0.903], [5.11, 4.272, 2.809], [5.245, 2.452, 14.321], [5.061, 10.506, 11.725], [5.289, 14.111, 8.967], [3.218, 11.047, 8.26], [13.377, 8.174, 13.245], [0.083, 6.521, 10.244], [3.528, 0.38, 11.503], [1.06, 14.009, 8.55], [3.124, 13.812, 5.412], [2.801, 14.275, 0.34], [7.246, 10.357, 14.857], [1.969, 2.933, 1.004], [8.497, 2.749, 2.031], [2.913, 10.023, 0.161], [2.966, 4.926, 12.316], [4.963, 11.681, 2.543]], "Te": [[14.545, 12.237, 14.122], [5.603, 5.319, 7.348], [1.23, 6.405, 6.621], [3.746, 2.658, 7.846], [10.916, 9.089, 5.877], [0.874, 9.669, 4.303], [10.791, 11.646, 11.55], [14.233, 1.59, 3.74], [6.454, 4.926, 11.62], [14.507, 10.496, 10.205], [11.741, 13.82, 1.836], [2.868, 12.034, 11.65], [13.594, 10.036, 2.586], [8.682, 3.207, 13.43], [9.726, 12.844, 7.642], [14.2, 11.017, 6.294], [12.77, 7.848, 7.587], [11.875, 7.58, 3.537], [14.788, 3.815, 6.834], [1.199, 0.978, 12.361], [6.963, 7.604, 10.2], [8.309, 9.766, 4.121], [4.494, 7.249, 8.984], [9.398, 7.443, 12.636], [12.216, 0.656, 12.981], [1.911, 2.226, 5.815], [12.533, 1.761, 6.794], [5.875, 2.219, 6.046], [4.271, 9.857, 6.106], [10.214, 13.776, 13.343], [9.017, 0.549, 7.624], [11.78, 4.56, 11.999], [8.736, 5.407, 4.744], [0.451, 2.379, 10.078], [14.912, 13.207, 11.514], [11.964, 2.484, 9.458], [2.422, 5.39, 4.332], [13.487, 13.882, 6.148], [0.545, 12.377, 2.736], [11.955, 5.24, 6.721], [11.115, 8.137, 9.836], [14.002, 3.915, 13.504], [7.724, 11.419, 11.327], [10.028, 4.392, 8.556], [8.833, 1.639, 4.434], [11.922, 12.956, 9.292], [8.527, 1.372, 11.4], [5.483, 8.344, 3.627], [10.475, 1.639, 0.022], [7.104, 3.149, 9.684], [11.266, 13.296, 4.617], [2.869, 7.753, 2.803], [14.358, 14.751, 1.516], [1.697, 9.433, 11.501], [8.093, 6.779, 7.033], [7.641, 10.151, 8.942]]}}, "structure_relaxed_by_dft": {"cubic_cell_side_angstrom": 15.07, "positions_angstrom": {"Ga": [[3.541, 4.265, 14.536], [7.524, 14.562, 3.64], [6.819, 6.175, 3.239], [13.045, 6.766, 11.446], [11.246, 8.094, 14.454], [13.872, 6.314, 14.972], [7.575, 8.084, 14.473], [5.017, 9.909, 14.124], [3.152, 13.624, 7.597], [0.784, 4.77, 2.347], [5.038, 13.849, 1.266], [7.439, 11.408, 2.129], [0.836, 11.623, 8.163], [6.195, 2.445, 1.702], [4.453, 0.264, 13.859], [9.701, 8.559, 2.312], [0.88, 4.617, 11.688], [6.514, 15.007, 7.064], [4.703, 12.224, 4.88], [2.225, 12.241, 14.387]], "Se": [[5.044, 5.905, 0.439], [0.2, 6.955, 1.637], [5.383, 0.513, 2.941], [8.657, 13.454, 1.887], [8.307, 6.763, 1.307], [5.409, 7.535, 13.541], [10.733, 10.021, 0.685], [13.842, 3.694, 3.106], [6.213, 13.803, 14.271], [6.947, 13.13, 5.538], [11.629, 6.089, 0.882], [5.157, 4.436, 2.689], [5.303, 2.451, 14.495], [5.039, 10.573, 11.753], [4.978, 14.609, 8.8], [3.227, 11.189, 8.21], [13.472, 8.176, 13.44], [0.153, 6.581, 10.476], [3.519, 0.391, 11.66], [0.903, 14.019, 8.464], [3.068, 13.873, 5.24], [2.79, 14.389, 0.404], [7.287, 10.484, 14.885], [1.728, 3.297, 0.707], [8.542, 2.818, 2.205], [2.95, 10.126, 0.125], [3.204, 4.62, 12.214], [5.02, 11.772, 2.486]], "Te": [[14.686, 12.416, 14.247], [5.207, 5.424, 7.26], [1.074, 6.549, 6.519], [4.212, 2.93, 8.092], [10.907, 9.113, 6.034], [0.601, 9.624, 4.223], [10.752, 11.65, 11.5], [14.761, 1.494, 3.943], [6.789, 4.958, 11.693], [14.575, 10.575, 10.224], [11.836, 14.189, 2.006], [2.837, 12.132, 11.702], [13.411, 10.116, 2.541], [8.821, 3.11, 13.392], [9.708, 12.684, 7.569], [14.224, 10.751, 6.36], [12.835, 7.786, 7.777], [11.871, 7.378, 3.228], [0.096, 3.889, 6.985], [1.172, 0.971, 12.482], [6.88, 7.657, 9.995], [8.384, 9.938, 4.069], [4.294, 7.232, 9.102], [9.413, 7.465, 12.735], [12.362, 0.477, 13.268], [2.289, 2.412, 6.093], [12.845, 1.593, 6.875], [6.408, 2.354, 6.03], [4.307, 9.915, 6.093], [10.17, 13.869, 13.099], [9.027, 0.292, 7.792], [12.031, 4.486, 12.247], [8.718, 5.426, 4.856], [0.486, 2.43, 10.203], [14.98, 13.322, 11.614], [12.159, 2.409, 9.503], [2.571, 5.533, 4.339], [13.413, 13.909, 6.306], [0.391, 12.265, 2.821], [12.091, 5.272, 6.718], [11.17, 7.979, 10.027], [14.34, 3.967, 13.813], [7.576, 11.462, 11.366], [10.271, 4.167, 8.469], [8.881, 1.581, 4.509], [11.953, 12.803, 9.175], [8.482, 1.216, 11.429], [5.518, 8.443, 3.612], [10.58, 1.565, 0.034], [7.174, 3.15, 9.752], [11.222, 13.309, 4.715], [2.98, 7.743, 2.676], [14.504, 14.872, 1.652], [1.669, 9.527, 11.615], [8.805, 7.379, 6.79], [7.53, 10.227, 8.919]]}}, "run_times": ["melt and quench on a learned NEP in LAMMPS, and an anneal on PET-MAD-S 1.6, 6 runs (96 to 104 atoms): 1,057 to 1,280 s each on 4 vCPUs (AMD EPYC).", "r²SCAN+rVV10 relaxation in VASP, 6 runs (96 to 104 atoms): 404 to 3,233 s each on 16 vCPUs (AMD EPYC, Intel Xeon).", "a step, with no result, 4 runs: 99 to 141 s each on 16 vCPUs (AMD EPYC, Intel Xeon).", "r²SCAN+rVV10 elastic constants in VASP, 6 runs (96 to 104 atoms): 920 to 2,356 s each on 16 vCPUs (AMD EPYC, Intel Xeon).", "HSE06 levels in VASP, 4 runs (96 to 104 atoms): 216 to 394 s each on 16 vCPUs (AMD EPYC, Intel Xeon).", "r²SCAN optical spectrum in VASP, 4 runs (96 to 104 atoms): 453 to 1,643 s each on 16 vCPUs (AMD EPYC, Intel Xeon)."]}